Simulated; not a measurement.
{"formula": "SrMgAuGa2", "space_group": "Imm2", "property": "orbital make-up of the electronic states", "method": {"name": "r²SCAN, with Löwdin's projections of the states", "program": "our DFT code", "known_error": "In our tests on 61 crystals, our DFT code and VASP agreed within 0.05 eV on a centre and 1 point on a share nine times in ten, but another choice of orbitals often changes a share by 10 to 60% of itself, and typically moves a centre by 0.1 eV, or by 0.3 for an early metal's d and 0.7 for a metal's p."}, "notes": ["Our DFT code projects the states on free atoms' orbitals, made orthogonal by Löwdin's method, and our own script averages over energy, so counts and shares are approximate.", "A shell's centre is the mean energy of the middle 80% of its filled states, over all its element's atoms, and its marks are the means around their 10% and 90% points. Its count includes its share of the bonds, so a formally empty shell has one too.", "Energies are from the Fermi level, and states are counted down to −12 eV, or −17 for Ga 4s and Ga 4p. A shell may have gaps between its marks, so its centre is a mean and needn't be a level. Weight in a distant band can pull a mark far out, and the centre too.", "Densities of states are of both spins, and are converged to about 5%, except beside narrow peaks and in dips. Those at the Fermi level are averaged over about 0.1 eV, so beside a steep edge they take in its tail.", "The rest of the states lies in shells that aren't named, such as most elements' outer s, or in no orbital, as between the atoms. Most metals' empty p shells aren't projected on, so their neighbours' counts and shares take in part of that weight.", "The empty d shell of Sr is projected on for the shares, and not for the counts.", "The d shell of Sr is wide enough to take in part of the neighbours' states, so its weight at the Fermi level can be too high.", "These states are calculated without spin–orbit coupling, which would split Au 5d."], "values": {"filled_shells": {"Au 5d": {"electrons_per_atom": 9.7, "centre_eV": -4.97, "lower_mark_eV": -5.6, "upper_mark_eV": -4.2}, "Ga 4s": {"electrons_per_atom": 1.4, "centre_eV": -6.25, "lower_mark_eV": -8.7, "upper_mark_eV": -1.9}, "Ga 4p": {"electrons_per_atom": 2.8, "centre_eV": -2.49, "lower_mark_eV": -6.4, "upper_mark_eV": -0.4}}, "states_at_the_fermi_level_per_eV_per_atom": 0.4, "mean_states_per_eV_per_atom_in_ranges_from_the_fermi_level": {"−1.5 to 0 eV": 0.44, "−0.3 to 0 eV": 0.46, "0 to 0.3 eV": 0.36, "0 to 1.5 eV": 0.3}, "shares_at_the_fermi_level_percent": {"Ga 4p": 47, "Sr 4d": 26, "Ga 4s": 4, "Au 5d": 4, "the rest": 19}, "states_at_the_fermi_level_per_eV_per_atom_of_its_element": {"Sr 4d": 0.53, "Au 5d": 0.074, "Ga 4s": 0.038, "Ga 4p": 0.47}}, "structure": {"cell": {"a": 4.322, "b": 4.459, "c": 11.459}, "sites": [["Sr", "2a", 0, 0, 0], ["Mg", "2b", 0, 0.5, 0.25], ["Au", "2a", 0, 0, 0.6126], ["Ga", "2a", 0, 0, 0.3865], ["Ga", "2b", 0, 0.5, 0.7527]], "relaxed_in": "r²SCAN", "starting_structure": "a calculated one from the Alexandria database"}, "ground_state": {"method": "r²SCAN", "program": "our DFT code", "energy_above_hull_meV_per_atom": 27, "magnetic_order": "none"}, "notes_on_the_results": {"notes": ["Within 1.5 eV of the Fermi level the density of states, per eV and atom and averaged over about 0.1 eV, is highest (0.54) at −0.35 eV. It stays above half of that from −2.43 to +1.23 eV, which reaches beyond those 1.5 eV. Within 1.5 eV of the Fermi level it is lowest (0.18) at the upper end of that range."]}, "run_times": {"this_property": ["Our DFT code, r²SCAN single point with density of states, 2 runs (5 atoms, 9×9×9 k-mesh, 16×16×16 k-mesh for the density of states): 23 to 29 s each on 16 vCPUs (AMD EPYC).", "Of these, the runs added for the analysis of the shells (methods run: r²SCAN) used 6.1 vCPU-minutes.", "Of these, the runs added for the analysis of the Fermi level (methods run: r²SCAN) used 7.7 vCPU-minutes.", "A calculation may also rest on runs that weren't added for it."]}}